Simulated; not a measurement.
{"formula": "AlTa7N8", "space_group": "Fm-3m", "property": "core-level shift in X-ray photoemission", "of": {"line": "Ta 4f", "reference": "tantalum, in space group 229"}, "method": {"name": "r²SCAN without spin–orbit coupling, with a core electron lifted to the Fermi level on one atom in a supercell of 64 atoms, and the valence electrons relaxed (ΔSCF). Our own script subtracts the reference crystal's result", "program": "VASP 6.6.1", "known_error": "In our tests on 43 lines of metals it missed the measured shifts by 0.3 eV on average, and Pd's and Pt's in intermetallics were about 0.6 too high."}, "notes": ["The sites of Ta are numbered as the structure lists them, and a value without a site is the mean over its atoms.", "A positive shift is a higher binding energy than the reference's. The initial-state part is from the level's depth in the ground state, and the screening part is positive where the hole is screened less well than in the reference. Satellites, vibrations and surfaces are left out.", "The level's depth is from the crystal's own cell, and the screening part from two runs of the supercell with the same settings, with the hole and without. There the hole's atom is a species of its own, and the others may have softer PAW files.", "The reference was calculated at its measured structure."], "structure": {"cell": {"a": 8.722}, "sites": [["Al", "4a", 0, 0, 0], ["Ta", "4b", 0.5, 0.5, 0.5], ["Ta", "24d", 0, 0.25, 0.25], ["N", "8c", 0.25, 0.25, 0.25], ["N", "24e", 0.2285, 0, 0]], "relaxed_in": "r²SCAN", "starting_structure": "an ordered model of a disordered alloy, made by putting other elements into a structure from the Materials Project or the Crystallography Open Database and relaxing it with the learned potential PET-OMat"}, "values": {"binding_energy_from_the_fermi_level_eV": 23.85, "binding_energy_shift_eV": 2.25, "initial_state_part_eV": 2.33, "screening_part_eV": -0.08, "binding_energy_from_the_fermi_level_by_site_eV": {"Ta1": 23.64, "Ta2": 23.88}, "binding_energy_shift_by_site_eV": {"Ta1": 2.04, "Ta2": 2.28}, "initial_state_part_by_site_eV": {"Ta1": 2.03, "Ta2": 2.38}, "screening_part_by_site_eV": {"Ta1": 0.01, "Ta2": -0.1}, "counted_from": "the Fermi level", "reference_counted_from": "the Fermi level"}, "ground_state": {"method": "r²SCAN", "program": "our DFT code", "energy_above_hull_meV_per_atom": 373, "magnetic_order": "none"}, "run_times": {"this_property": ["VASP, r²SCAN ground state with its core levels, 2 runs: 19 s (1 atom, 23×23×23 k-mesh) and 77 s (16 atoms, 8×8×8 k-mesh) on 16 vCPUs.", "VASP, r²SCAN ΔSCF core-level binding energy from a ground state and a core-hole run, 3 runs: from 5.0 min (27 atoms, 4×4×4 k-mesh) to 12 min (64 atoms, 32 k-points) on 16 vCPUs, summing to 24 min.", "Together these used 6.9 vCPU-hours.", "Its runs, timed or not, include those on its reference."]}}